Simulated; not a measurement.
{"formula": "BAsO4", "space_group": "I-4", "property": "point defect", "of": {"defect": "F on O's site"}, "method": {"name": "HSE06 supercell at one k-point, with the atoms held where r²SCAN left them after a search in PBEsol, and corrected for its size", "program": "VASP 6.6.1, with our DFT code for the band gap and the permittivities, and pydefect 0.10.1 for the correction"}, "notes": ["Charges from +1 to −1 were calculated, in a supercell of 78 atoms whose images lie 10.0 Å apart. There, at one mean-value k-point, away from Γ, VASP relaxed eleven defect structures with PBEsol, and then, with r²SCAN, the best at each charge that the defect held. A relaxation stops, often at its first step in the second functional, once it is predicted to gain under 4 meV more in the first or 8 meV in the second, and that gain is counted. One that runs out of steps may have up to 50 meV left. The size correction (after Kumagai and Oba) uses a static permittivity of 5.1 to 6.0 by axis.", "Only the nearest neighbours are listed, so longer bonds may be left out.", "The remaining notes are on the crystal's structure and ground state.", "The gap in r²SCAN is typically 20 to 30% too narrow, by our tests."], "caution": "Some of these results are doubtful; see the notes after them.", "values": {"host_band_gap_eV": 6.86, "stable_charges": [1, -1], "transition_levels": [{"charges": "+1/-1", "above_valence_band_eV": 3.98, "below_conduction_band_eV": 2.88}]}, "structure": {"cell": {"a": 4.486, "c": 6.813}, "sites": [["B", "2a", 0, 0, 0], ["As", "2c", 0, 0.5, 0.25], ["O", "8g", 0.1579, 0.2246, 0.1175]], "relaxed_in": "r²SCAN", "starting_structure": "a measured one from the Crystallography Open Database"}, "ground_state": {"method": "r²SCAN", "program": "our DFT code", "energy_above_hull_meV_per_atom": 0, "magnetic_order": "none"}, "notes_on_the_results": {"notes": ["VASP then ran HSE06 on three of the defect's structures and on the perfect cell, with the atoms held. Those are the states that were stable in r²SCAN or might become so, and the hybrid hasn't tested any other charge. The valence-band top is the perfect cell's highest level, moved by r²SCAN's step from its k-point to the true top, and the gap of 6.9 eV is HSE06's by our DFT code.", "As the Fermi level rises through the gap, the defect's charge goes from +1 to −1. (+1/−1) lies 3.98 eV above the valence-band top and 2.88 eV below the conduction-band bottom. It takes more than one electron at once (negative U), and there the charge 0 lies 0.11 eV higher.", "Counting from the valence-band top, the study from r²SCAN's energies, in the same gap, has (+1/−1) at 3.94 eV.", "At a charge of +1, it has 1 As at 1.72 Å, where O had 1 B at 1.47 Å and 1 As at 1.69 Å (of which 1 B is now 2.20 Å away), and lies 0.3 Å off the site. At a charge of −1, it has 1 B at 1.39 Å, where O had 1 B at 1.47 Å and 1 As at 1.69 Å (of which 1 As is now 2.57 Å away), and lies 0.9 Å off the site.", "HSE06 often makes so wide a gap too narrow, by a few tenths of an eV or, in the widest, by over 2 eV, so levels may lie further from one edge or both than is given, and one just inside the true gap may be missed.", "The remaining notes are on the crystal's structure and ground state.", "An estimate puts this formula's other structure higher. It rests on a stored DFT result in our DFT code's r²SCAN+rVV10, shifted by a fit to the scale of our DFT code's r²SCAN. Only the shift depends on a structure that a learned potential relaxed."], "on_the_method": {"known_error": "Twenty donors' levels were 0.13 eV from measured ones on average, but the eight deeper than 0.1 eV were 0.3 off and the worst 1.2."}}, "run_times": {"this_property": ["Our DFT code, r²SCAN single point (6 atoms, 5×5×5 k-mesh): 4 s on 4 vCPUs (Intel Xeon 6975P-C).", "Our DFT code, HSE06 single point with band energies (6 atoms, 75 k-points, bands at 2 k-points): 12 s on 16 vCPUs (Intel Xeon).", "Our DFT code, r²SCAN single point with band energies (6 atoms, 7×7×7 k-mesh, bands at 4 k-points): 6 s on 4 vCPUs (Intel Xeon).", "Our DFT code, r²SCAN DFPT Γ-point phonons, permittivity and Born charges with their ground state (6 atoms, 5×5×5 k-mesh, further k-points of its own for the field's response): 17 s on 4 vCPUs (AMD EPYC).", "pydefect, finite-size charge corrections, 12 runs: 2 to 3 s each on 4 vCPUs (AMD EPYC), summing to 28 s.", "Its runs, timed or not, include those on the perfect crystal, and the semilocal search for the defect's structures."]}}